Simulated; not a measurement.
{"formula": "EuMg2Sb2", "space_group": "P-3m1", "property": "the gap and the moments in HISS, a hybrid with two range separations", "method": {"name": "a middle-range hybrid, starting from the crystal as relaxed in r²SCAN+rVV10", "program": "our DFT code", "run_in": "HISS", "in_general": "HISS has exact exchange only at middle range (Lucero et al., 2012). Spin–orbit coupling and zero-point motion are left out. Allowing for those, in our tests it usually beat HSE06 in main-group semiconductors above 1.5 eV (tetrahedral ones mostly within 0.3), copper and silver halides, and wide-gap ionic crystals, though there it stays too narrow. Narrower gaps were too wide, and transition-metal oxides' by up to 3 eV. Our DFT code gives the levels and the moments, and our own scripts find the band edges among them.", "caveats": ["With divalent europium a hybrid's gap can depend on the code. In HSE06, on the same structures of 18 such crystals, VASP's gap was 6 to about 75% narrower than that of our DFT code, with a median of 13%. The difference was mostly about 0.2 eV, so it matters most in narrow gaps. Our DFT code is probably nearer to HSE06's own result, since its all-electron and PAW gaps agreed within 3% in three such crystals, though no independent code has confirmed that.", "The authors of HISS fitted its three parameters partly to the band gaps of a small set of solids, and this crystal may have been among them."]}, "notes": ["Our DFT code calculated the crystal as relaxed in r²SCAN+rVV10, with no atom moved and in its magnetic order, in HISS, which has exact exchange only at middle range, on PBE: at most 36%, where two electrons are 0.8 Å apart, and none where they meet or are far apart."], "values": {"band_gap_by_HISS_in_eV": 1.27, "excess_of_the_least_direct_gap_over_the_band_gap_by_HISS_in_eV": 0.91}, "structure": {"cell": {"a": 4.684, "c": 7.655}, "sites": [["Eu", "1a", 0, 0, 0], ["Mg", "2d", "1/3", "2/3", 0.3695], ["Sb", "2d", "1/3", "2/3", 0.7487]], "relaxed_in": "r²SCAN+rVV10", "starting_structure": "a measured one from the Crystallography Open Database"}, "notes_on_the_results": {"notes": ["Band gap (HISS): 1.27 eV, indirect. The least direct gap is 2.18 eV. That is in the zone of the magnetic cell, which is twice as large as the crystal's primitive cell and folds its bands. r²SCAN+rVV10's own gap is 0.12 eV, and its least direct gap is 0.25 eV. With divalent europium the gap in other hybrids depends on the code: VASP's is usually narrower than our DFT code's.", "Moments in HISS: Eu 6.96 (6.92 before) μB, with a net moment of 0.00 μB per formula unit."]}, "run_times": {"this_calculation": ["Our DFT code, HISS single point with band energies, 2 runs (10 atoms, 36 k-points, spin-polarised): 2.4 min (bands at 3 k-points) and 3.8 min (bands at 5 k-points) on 16 vCPUs."]}}